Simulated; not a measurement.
{"formula": "Mg15Sb", "space_group": "P-6m2", "property": "plasma frequency and Fermi velocity", "method": {"name": "r²SCAN", "program": "The DFT code and BoltzTraP2 26.3.1", "known_error": "In our tests on 28 metals, its plasma frequencies missed the measured ones by 13% in the median and were mostly too high, most of all in the magnets Fe and FeSn, at 1.7 and 2.6 times the measured."}, "notes": ["BoltzTraP2 interpolated the bands from 2366 irreducible k-points. The sums over the Fermi surface are at 300 K, without spin–orbit coupling. The plasma frequency is Drude's, unscreened. All electrons are taken to have one mean free path λ, which isn't calculated. Correlations that make electrons heavier are left out."], "values": {"plasma_frequency_eV": 4.55, "rms_fermi_velocity_1e5_m_per_s": 7.0, "resistivity_times_mean_free_path_1e-16_ohm_m2": 17.7, "lowest_plasma_frequency_eV": 4.39, "highest_plasma_frequency_eV": 4.85, "resistivity_times_mean_free_path_along_best_axis_1e-16_ohm_m2": 15.7, "resistivity_times_mean_free_path_along_worst_axis_1e-16_ohm_m2": 18.9}, "structure": {"cell": {"a": 6.356, "c": 10.341}, "sites": [["Mg", "1a", 0, 0, 0], ["Mg", "2h", "1/3", "2/3", 0.249], ["Mg", "3j", 0.5007, 0.4993, 0], ["Mg", "3k", 0.4985, 0.5015, 0.5], ["Mg", "6n", 0.8322, 0.1678, 0.2501], ["Sb", "1b", 0, 0, 0.5]], "relaxed_in": "r²SCAN", "starting_structure": "a calculated one from the Materials Project"}, "ground_state": {"method": "r²SCAN", "program": "dft", "energy_above_hull_meV_per_atom": 49, "magnetic_order": "none"}, "notes_on_the_results": {"notes": ["The plasma frequency is 4.39 eV in the ab plane and 4.85 along c, with a root mean square of 4.55. On their own k-mesh, these sums have 0.37 states per eV and atom at the Fermi level.", "The resistivity times λ is 18.9 × 10⁻¹⁶ Ω m² in the ab plane and 15.7 along c, with a harmonic mean of 17.7."]}, "run_times": {"this_property": ["r²SCAN single point with band energies, 12 runs (16 atoms, 144 k-points): from 19 s (bands at 64 k-points) to 1.8 min (bands at 1,183 k-points) on 16 vCPUs (Intel Xeon), summing to 11 min.", "BoltzTraP2, band interpolation and Boltzmann transport, 6 runs (16 atoms): from 7 s (9 bands, 30 irreducible k-points) to 49 s (10 bands, 2,366 irreducible k-points) on 4 vCPUs (AMD EPYC), summing to 91 s.", "Together these used 3.0 vCPU-hours."]}}